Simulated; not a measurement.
{"title": "First ligand exchange, on hydroxylated α-Al₂O₃(0001), with 15.3 bridging OH per nm²: Ga₂Cl₆ binds at O–H and loses Cl as HCl", "sort": "first ligand exchange", "process": "Steps of this sort occur in a precursor's half-cycle of atomic layer deposition. These molecules and this surface are one of many combinations that were calculated for comparison, and need not be a working process.", "equation": "O–H* + Ga₂Cl₆ → O–Ga₂Cl₅* + HCl", "notation": "A star marks what is bound to the surface.", "surface": "hydroxylated α-Al₂O₃(0001), with 15.3 bridging OH per nm²", "molecules": ["Ga₂Cl₆, gallium trichloride dimer", "HCl, hydrogen chloride"], "series": [{"series": "on several surfaces: Ga₂Cl₆ binds at X–H and loses Cl as HCl", "what_changes": "the surface", "here": "hydroxylated α-Al₂O₃(0001), with 15.3 bridging OH per nm²"}, {"series": "on hydroxylated α-Al₂O₃(0001), with 15.3 bridging OH per nm²: M₂Cl₆ binds at O–H and loses Cl as HCl", "what_changes": "the central atom M", "here": "Ga"}, {"series": "on hydroxylated α-Al₂O₃(0001), with 15.3 bridging OH per nm²: a precursor of Ga binds at O–H and loses Cl as HCl", "what_changes": "the rest of the precursor", "here": "Ga₂Cl₆"}], "method": {"slab": "The slab was cut from the bulk crystal, with 4 Al–O₃–Al layers, of which the lowest is held. Each outer Al was replaced by three H. Its back is bare and relaxed. The cell has r²SCAN+rVV10's own lattice constants. For this record DFT relaxed all but the 35 held atoms of the slab's 154 (Al₄₉H₂₁O₈₄), in a periodic cell of 12.58 by 12.58 Å at 120° (1.37 nm²) that is 25 Å high.", "dft": "Plane-wave PAW DFT in our DFT code, with a cutoff of 540 eV (around which the plane waves fade out), the Γ point alone, Gaussian smearing of 0.01 eV and a dipole correction. Each gas is one molecule in a box, at the same cutoff. Structures were converged on r²SCAN+rVV10's own forces, to 0.03 eV/Å unless a doubt says otherwise, by our optimiser, in which a learned potential only chooses the next point. Each energy is then a single point with a search for lower electronic states, magnetic ones included. The values in HSE06-D3(BJ), rev-vdW-DF2, RPBE and ωB97M-V are such single points on r²SCAN+rVV10's structures, and not those methods' own minima or saddles. RPBE has no dispersion term, so can put a state that dispersion binds, as it does a large adsorbed molecule, far too high.", "search": "Paths were searched with the potential PET-MAD (PET-MAD-S 1.6, learned from r²SCAN without spin), with D3(BJ) added. From 28 choices of reacting atoms it relaxed 196 poses with the bonds half made, tried to climb from 24 of them to saddles, and drove the bonds from 20 other starts, and found 10 paths, repeats included. The choices were of these sorts: at an OH bonded to two Al, with that group's own hydrogen; at an OH bonded to two Al, with the proton of a neighbour, an OH bonded to two Al; at an OH bonded to two Al, with that group's own hydrogen, from a start that also touches an OH bonded to two Al. A second learned potential made 145 further searches for saddles and relaxed 200 poses of the adsorbed gas. The path that is given began as the second potential's proposal. 6 of the lowest paths were then tried in DFT. The record gives one that runs downhill from the gas if there is one, and otherwise the lowest, preferring those without side reactions. Each saddle has a negative curvature in DFT, and was followed down on both sides. A lower path, or another reaction altogether, may exist. Any barrier between the gas and the path's start wasn't searched for in DFT.", "zero_point_terms": "They are harmonic, from the vibrations of 15 atoms at and around the reacting bonds, with all the others held. Each is for r²SCAN+rVV10's own states, and needn't suit a method whose value is between others.", "warnings": "The optimiser's points go through the program's interface for dynamics, which can warn of a trajectory's energy whenever the search jumps to an unrelated structure. A real change of electronic state at a given structure shows against its single point, and is then listed as a doubt."}, "known_errors": ["This sort of step missed our check against measurements. Against 4 measured apparent activation energies, of silanes with silica's OH and of water with Al–CH₃, with zero-point terms added, r²SCAN+rVV10 was off by 0.27 eV on average (31% of their mean size), and too low in 2. On the same structures the error was 0.26 eV (30%) in HSE06-D3(BJ), 0.28 eV (33%) in rev-vdW-DF2, 0.48 eV (56%) in RPBE. Of 5 differences over 0.3 eV between those cases, r²SCAN+rVV10 had the right sign in 3, and was off by 0.45 eV (55%) on average. One reference was measured in supercritical CO₂, and one is our slope through two measured rates. No barrier of a metal precursor, or on a nitride, was checked. As a rough test of energies, one molecule's ligand exchanges in r²SCAN+rVV10 released this share of a whole cycle's measured heat, which includes the film's condensation: 72% for Al₂O₃.", "In 97 random steps of this kind, searched with one potential, a second search with twice the tries found a path more than 0.1 eV lower, or one with no barrier, in 16, where barriers averaged 0.9 eV. Three slower ones hadn't ended, and neither search can find a mechanism that wasn't among its routes.", "On our structures, mostly of non-metals, VASP's single points repeated 133 of r²SCAN+rVV10's barriers to 0.008 eV on average (1% of their mean size), and 159 reaction energies to 0.012 eV (1%). A finer k-mesh moved such values by under 0.01 eV on average (under 1%), and by 0.17 eV at most.", "Energies are electronic ones, extrapolated to no smearing, with no zero-point, thermal or entropy terms and no spin–orbit coupling. They hold for this slab and coverage, and the slab's size wasn't varied for this case."], "doubts": ["Some of these results are doubtful; see the notes after them."], "reacting_bonds": {"site_and_mechanism": "at an OH bonded to two Al, with that group's own hydrogen, from a start that also touches an OH bonded to two Al", "bonds_to_form": ["H135–Cl156", "Ga155–O114"], "bonds_to_break": ["O114–H135"], "pairs_that_the_search_drew_together": ["Ga155–O128"], "bonds_free_to_break_or_stay": ["Ga155–Cl156", "Ga155–Cl158"]}, "outcome": "One saddle was found on the path. The path's largest rise is from the path's start to the products apart.", "values": [{"quantity": "barrier", "definition": "The energy of the saddle less that of the path's start.", "eV": {"r²SCAN+rVV10": 1.2, "HSE06-D3(BJ)": 1.23, "rev-vdW-DF2": 1.12, "RPBE": 1.13, "ωB97M-V": 1.3}, "agreement": "The slab's 4 methods with dispersion span 0.18 eV, or 15% of r²SCAN+rVV10's value.", "zero_point_term_to_add_eV": {"r²SCAN+rVV10": -0.16}}, {"quantity": "saddle's energy from the gas", "definition": "The energy of the saddle less that of the reactants apart. It's negative where the saddle lies below the gas's level.", "eV": {"r²SCAN+rVV10": -1.27, "HSE06-D3(BJ)": -1.49, "rev-vdW-DF2": -1.05, "RPBE": 0.67, "ωB97M-V": -1.21}, "agreement": "The slab's 4 methods with dispersion agree on the sign, and span 0.44 eV, or 35% of r²SCAN+rVV10's value. RPBE, without dispersion, has the opposite sign to r²SCAN+rVV10.", "zero_point_term_to_add_eV": {"r²SCAN+rVV10": -0.14}}, {"quantity": "reverse barrier, with further reactions", "definition": "The energy of the saddle less that of the path's end. It isn't that of the equation as written, since other bonds have changed too (in the path's end, O129–H135 formed, and H135–Cl156 parted).", "eV": {"r²SCAN+rVV10": 0.5, "HSE06-D3(BJ)": 0.56, "rev-vdW-DF2": 0.54, "RPBE": 0.6, "ωB97M-V": 0.49}, "agreement": "The slab's 4 methods with dispersion span 0.07 eV, or 14% of r²SCAN+rVV10's value.", "zero_point_term_to_add_eV": {"r²SCAN+rVV10": -0.07}}, {"quantity": "largest rise", "definition": "Each method's own largest rise from one state to a later one, between the reactants and the products, among the states that it calculated. In r²SCAN+rVV10 it's from the path's start to the products apart.", "eV": {"r²SCAN+rVV10": 1.44, "HSE06-D3(BJ)": 1.44, "rev-vdW-DF2": 1.29, "RPBE": 1.13, "ωB97M-V": 1.4}, "agreement": "The slab's 4 methods with dispersion span 0.15 eV, or 10% of r²SCAN+rVV10's value.", "zero_point_term_to_add_eV": {"r²SCAN+rVV10": -0.17}}, {"quantity": "adsorption energy", "definition": "The energy of the path's start less that of the reactants apart. It's negative where the gas binds. The value includes a change in the gas, in which Ga155–Cl158 parted. Only places near the reacting sites were searched.", "eV": {"r²SCAN+rVV10": -2.47, "HSE06-D3(BJ)": -2.73, "rev-vdW-DF2": -2.17, "RPBE": -0.47, "ωB97M-V": -2.51}, "agreement": "The slab's 4 methods with dispersion agree on the sign, and span 0.56 eV, or 23% of r²SCAN+rVV10's value. RPBE, without dispersion, has the same sign as r²SCAN+rVV10.", "zero_point_term_to_add_eV": {"r²SCAN+rVV10": 0.02}}, {"quantity": "reaction energy", "definition": "The energy of the products apart less that of the reactants apart. It's negative where the step releases energy. The surface after was relaxed from this path's end, and may not be in its lowest form.", "eV": {"r²SCAN+rVV10": -1.02, "HSE06-D3(BJ)": -1.29, "rev-vdW-DF2": -0.88, "RPBE": 0.26, "ωB97M-V": -1.11}, "agreement": "The slab's 4 methods with dispersion agree on the sign, and span 0.41 eV, or 40% of r²SCAN+rVV10's value. RPBE, without dispersion, has the opposite sign to r²SCAN+rVV10.", "zero_point_term_to_add_eV": {"r²SCAN+rVV10": -0.15}}, {"quantity": "reaction energy to the lowest product found", "definition": "The same equation's energy, to the lowest product of a separate search over sites and conformers, which a learned potential proposed and DFT relaxed. No path to that product was calculated. This case's series take this value. Its route or site, before it relaxed: at an OH bonded to two Al, with the proton of a neighbour, an OH bonded to two Al. In it O114 is bonded to Al110, Ga155 and Al100; O124 is bonded to H135, Al110, Al103 and Ga159; H135 is bonded to O124; Ga155 is bonded to O114, Cl157, Cl156 and Cl162; Ga159 is bonded to O131, O124, Cl160, O117, Cl161 and Cl162. It's the lower of the two in r²SCAN+rVV10, but in RPBE the product of the plain reaction energy lies lower.", "eV": {"r²SCAN+rVV10": -1.68, "HSE06-D3(BJ)": -1.96, "rev-vdW-DF2": -1.44, "RPBE": 0.29, "ωB97M-V": -1.76}, "agreement": "The slab's 4 methods with dispersion agree on the sign, and span 0.52 eV, or 31% of r²SCAN+rVV10's value. RPBE, without dispersion, has the opposite sign to r²SCAN+rVV10."}, {"quantity": "reaction energy before anything leaves, with further reactions", "definition": "The energy of the path's end less that of the reactants apart. It isn't that of the equation as written, since other bonds have changed too (in the path's end, O129–H135 formed, and H135–Cl156 parted).", "eV": {"r²SCAN+rVV10": -1.77, "HSE06-D3(BJ)": -2.05, "rev-vdW-DF2": -1.59, "RPBE": 0.07, "ωB97M-V": -1.7}, "agreement": "The slab's 4 methods with dispersion agree on the sign, and span 0.46 eV, or 26% of r²SCAN+rVV10's value. RPBE, without dispersion, has the opposite sign to r²SCAN+rVV10.", "zero_point_term_to_add_eV": {"r²SCAN+rVV10": -0.06}}, {"quantity": "desorption energy of what leaves, with further reactions", "definition": "The energy of the products apart less that of the path's end. It includes the surface's relaxation afterwards, and no barrier to it was searched for. It isn't that of the equation as written, since other bonds have changed too (in the path's end, O129–H135 formed, and H135–Cl156 parted).", "eV": {"r²SCAN+rVV10": 0.74, "HSE06-D3(BJ)": 0.77, "rev-vdW-DF2": 0.71, "RPBE": 0.19, "ωB97M-V": 0.59}, "agreement": "The slab's 4 methods with dispersion agree on the sign, and span 0.18 eV, or 24% of r²SCAN+rVV10's value. RPBE, without dispersion, has the same sign as r²SCAN+rVV10.", "zero_point_term_to_add_eV": {"r²SCAN+rVV10": -0.08}}], "rate_constants": {"about": "log₁₀ of rates in s⁻¹ over one saddle at one site, by harmonic transition-state theory. Each takes its method's energies, and r²SCAN+rVV10's quantum vibrations of the atoms that the zero-point terms cover, with those under 50 cm⁻¹ raised to that. The spread is that of the methods with dispersion. It isn't the whole error, since tunnelling, other paths, anharmonic motion and the other atoms' entropy are left out. None is given where a barrier is too low for the theory, or from a molecule that the method binds by under 3kT. They haven't been checked against measurements, and aren't rates of growth or etching.", "tables": [{"of": "From the path's start over the saddle. The molecule can desorb instead, so this doesn't rank gases by how readily they react. The products lie above this saddle, so the whole step can be far slower.", "rates": [{"celsius": 100, "log10_per_second": {"r²SCAN+rVV10": -1.0, "HSE06-D3(BJ)": -1.5, "rev-vdW-DF2": 0.1, "RPBE": -0.2, "ωB97M-V": -2.4}, "spread_in_decades": 2.5}, {"celsius": 200, "log10_per_second": {"r²SCAN+rVV10": 2.0, "HSE06-D3(BJ)": 1.6, "rev-vdW-DF2": 2.9, "RPBE": 2.7, "ωB97M-V": 1.0}, "spread_in_decades": 1.9}, {"celsius": 300, "log10_per_second": {"r²SCAN+rVV10": 4.0, "HSE06-D3(BJ)": 3.7, "rev-vdW-DF2": 4.7, "RPBE": 4.5, "ωB97M-V": 3.1}, "spread_in_decades": 1.6}, {"celsius": 400, "log10_per_second": {"r²SCAN+rVV10": 5.4, "HSE06-D3(BJ)": 5.1, "rev-vdW-DF2": 6.0, "RPBE": 5.8, "ωB97M-V": 4.6}, "spread_in_decades": 1.4}]}]}, "states": {"about": "All of these are r²SCAN+rVV10's, unless a key names another method. An atom's number is its place in the cell, and a bonded neighbour is any atom within about 1.3 times the sum of the covalent radii, which at a saddle can be a mere contact. Energies count from the surface before the step, with any arriving gas far away. An imaginary wavenumber is from DFT's curvature along a direction that the optimiser's model gave, so its size is a lower limit. Stiff vibrations are the harmonic ones above 1300 cm⁻¹, of the atoms around the reacting bonds alone. A slab's gap and edges are those of the whole thin slab at its k-points, surface states and underside included, so they aren't the material's own. Where a molecule has no bound empty level, its LUMO is a state of its box. The dipole is the whole cell's, and is positive where its positive end is on top.", "in_order": [{"state": "the surface before the step", "is": "a minimum", "lengths_Å": {"O114–H135": 0.96}, "stiff_vibrations_per_cm": [3615, 3837], "bonded_neighbours_Å": {"O114": "H135 0.96, Al110 1.83, Al100 1.94", "O128": "H151 0.97, Al109 1.82, Al100 1.93", "H135": "O114 0.96"}, "bader_charges_e": {"O114": -1.43, "O128": -1.5, "H135": 0.57}, "gap_eV": {"r²SCAN+rVV10": 5.0, "HSE06-D3(BJ)": 5.69}, "band_edges_from_the_vacuum_eV": {"r²SCAN+rVV10": {"highest_filled": -5.57, "lowest_empty": -0.57}, "HSE06-D3(BJ)": {"highest_filled": -6.32, "lowest_empty": -0.63}}, "dipole_e_Å": 0.84}, {"state": "the arriving gas", "is": "a molecule of Ga₂Cl₆", "lengths_Å": {"Ga155–Cl156": 2.11, "Ga155–Cl158": 2.31}, "bonded_neighbours_Å": {"Ga155": "Cl156 2.11, Cl157 2.11, Cl162 2.31, Cl158 2.31", "Cl156": "Ga155 2.11", "Cl158": "Ga159 2.31, Ga155 2.31"}, "bader_charges_e": {"Ga155": 1.65, "Cl156": -0.55, "Cl158": -0.56}, "homo_lumo_gap_eV": {"r²SCAN+rVV10": 5.58, "HSE06-D3(BJ)": 6.61}}, {"state": "the path's start", "is": "a minimum", "energy_eV": -2.47, "lengths_Å": {"H135–Cl156": 2.8, "Ga155–O114": 2.09, "O114–H135": 0.98, "Ga155–O128": 2.1, "Ga155–Cl156": 2.24, "Ga155–Cl158": 5.36}, "stiff_vibrations_per_cm": [3407, 3458], "bonded_neighbours_Å": {"O114": "H135 0.98, Al110 1.88, Al100 2.00, Ga155 2.09", "O128": "H151 0.98, Al109 1.90, Al100 2.02, Ga155 2.10", "H135": "O114 0.98", "Ga155": "O121 2.06, O114 2.09, O128 2.10, Cl157 2.22, Cl156 2.24, Cl162 2.46", "Cl156": "Ga155 2.24", "Cl158": "Ga159 2.12"}, "bader_charges_e": {"O114": -1.46, "O128": -1.47, "H135": 0.64, "Ga155": 1.84, "Cl156": -0.63, "Cl158": -0.56, "sum over the atoms from the gas": -0.18}, "gap_eV": {"r²SCAN+rVV10": 5.05, "HSE06-D3(BJ)": 6.04}, "dipole_e_Å": -1.05, "other_bonds_since_the_reactants": "O121–Ga155 formed"}, {"state": "the saddle", "is": "a saddle", "energy_eV": -1.27, "lengths_Å": {"H135–Cl156": 1.43, "Ga155–O114": 1.87, "O114–H135": 1.42, "Ga155–O128": 1.94, "Ga155–Cl156": 3.05, "Ga155–Cl158": 5.31}, "angles_deg": {"O114–H135–Cl156": 162, "Ga155–Cl156–H135": 46, "H135–O114–Ga155": 88, "Cl156–Ga155–O114": 65, "Cl158–Ga155–O114": 135}, "imaginary_wavenumber_per_cm": 260, "stiff_vibrations_per_cm": [1308, 3310], "bonded_neighbours_Å": {"O114": "Al110 1.85, Al100 2.12, Ga155 1.87", "O128": "H151 0.99, Al109 1.87, Al100 2.15, Ga155 1.94", "H135": "Cl156 1.43", "Ga155": "O114 1.87, O128 1.94, O121 2.12, Cl157 2.14, Cl162 2.42", "Cl156": "H135 1.43", "Cl158": "Ga159 2.12"}, "bader_charges_e": {"O114": -1.46, "O128": -1.45, "H135": 0.47, "Ga155": 1.85, "Cl156": -0.54, "Cl158": -0.56}, "gap_eV": {"r²SCAN+rVV10": 4.98, "HSE06-D3(BJ)": 6.06}, "dipole_e_Å": -0.89, "other_bonds_since_the_reactants": "O121–Ga155 formed"}, {"state": "the path's end", "is": "a minimum", "energy_eV": -1.77, "lengths_Å": {"H135–Cl156": 1.65, "Ga155–O114": 1.82, "O114–H135": 2.99, "Ga155–O128": 1.99, "Ga155–Cl156": 4.41, "Ga155–Cl158": 5.24}, "stiff_vibrations_per_cm": [1472, 3381], "bonded_neighbours_Å": {"O114": "Al110 1.79, Al100 1.95, Ga155 1.82", "O128": "H151 0.99, Al109 1.88, Al100 2.17, Ga155 1.99", "H135": "O129 1.12, Cl156 1.65", "Ga155": "O114 1.82, O128 1.99, O121 2.11, Cl157 2.13, Cl162 2.42", "Cl156": "H135 1.65", "Cl158": "Ga159 2.11"}, "bader_charges_e": {"O114": -1.52, "O128": -1.45, "H135": 0.58, "Ga155": 1.85, "Cl156": -0.69, "Cl158": -0.56}, "gap_eV": {"r²SCAN+rVV10": 4.92, "HSE06-D3(BJ)": 5.77}, "dipole_e_Å": -1.1, "other_bonds_since_the_reactants": "O121–Ga155 and O129–H135 formed"}, {"state": "the surface after the step", "is": "a minimum", "lengths_Å": {"Ga155–O114": 1.81, "Ga155–O128": 1.97, "Ga155–Cl158": 5.27}, "stiff_vibrations_per_cm": [3377], "bonded_neighbours_Å": {"O114": "Al110 1.80, Al100 1.93, Ga155 1.81", "O128": "H151 0.99, Al109 1.88, Al100 2.21, Ga155 1.97", "Ga155": "O114 1.81, O128 1.97, O121 2.07, Cl157 2.14, Cl162 2.47", "Cl158": "Ga159 2.12"}, "bader_charges_e": {"O114": -1.52, "O128": -1.45, "Ga155": 1.85, "Cl158": -0.57}, "gap_eV": {"r²SCAN+rVV10": 4.95, "HSE06-D3(BJ)": 5.99}, "band_edges_from_the_vacuum_eV": {"r²SCAN+rVV10": {"highest_filled": -7.55, "lowest_empty": -2.6}, "HSE06-D3(BJ)": {"highest_filled": -8.35, "lowest_empty": -2.36}}, "dipole_e_Å": -0.67, "other_bonds_since_the_reactants": "O121–Ga155 formed"}, {"state": "the leaving gas", "is": "a molecule of HCl", "lengths_Å": {"H135–Cl156": 1.28}, "stiff_vibrations_per_cm": [2970], "bonded_neighbours_Å": {"H135": "Cl156 1.28", "Cl156": "H135 1.28"}, "bader_charges_e": {"H135": 0.29, "Cl156": -0.29}, "homo_lumo_gap_eV": {"r²SCAN+rVV10": 7.77, "HSE06-D3(BJ)": 8.29}}]}, "structures": {"about": "Positions in Å of the reacting groups and the atoms that hold them, with the vacuum along +z. The slab is periodic in its plane, so two bonded atoms may be printed a cell apart. The minima and saddles are r²SCAN+rVV10's.", "the path's start": "Al100 1.80 5.23 11.22; Al109 3.59 3.13 11.70; Al110 2.71 7.82 11.72; O114 1.57 6.64 12.63; O121 0.71 4.30 12.62; O128 3.15 4.72 12.64; O129 2.28 9.32 12.62; H135 0.67 7.03 12.67; H151 3.92 5.33 12.65; Ga155 1.76 5.20 14.14; Cl156 0.08 6.17 15.27; Cl157 2.02 3.35 15.32; Cl158 4.88 5.59 18.47; Ga159 5.31 5.54 16.40; Cl160 5.68 3.55 15.59; Cl161 6.91 6.83 15.70; Cl162 3.45 6.50 15.37", "the saddle": "Al100 1.79 5.23 11.21; Al109 3.62 3.09 11.69; Al110 2.68 7.79 11.78; O114 1.63 6.64 12.78; O121 0.76 4.32 12.56; O128 3.26 4.66 12.66; O129 2.27 9.32 12.62; H135 1.03 7.35 13.85; H151 4.08 5.22 12.65; Ga155 2.00 5.27 14.00; Cl156 0.56 7.70 15.16; Cl157 1.15 4.02 15.51; Cl158 4.80 4.87 18.49; Ga159 5.09 4.64 16.41; Cl160 4.53 2.69 15.61; Cl161 7.05 5.18 15.65; Cl162 3.72 6.23 15.40", "the path's end": "Al100 1.78 5.25 11.22; Al109 3.60 3.11 11.71; Al110 2.69 7.73 11.73; O114 1.60 6.61 12.60; O121 0.75 4.29 12.57; O128 3.23 4.65 12.72; O129 2.38 9.32 12.65; H135 1.99 9.37 13.70; H151 4.04 5.20 12.71; Ga155 1.87 5.42 13.95; Cl156 1.25 9.62 15.15; Cl157 0.70 4.70 15.57; Cl158 4.46 4.94 18.48; Ga159 4.75 4.70 16.40; Cl160 3.97 2.84 15.56; Cl161 6.78 5.01 15.68; Cl162 3.56 6.41 15.38"}, "notes_on_the_results": {"doubts": ["By the path's end, O129–H135 formed, and H135–Cl156 parted too. The equation doesn't show that, and the energies include it.", "One of the potential's lowest adsorbed complexes reacted as DFT relaxed it, by this step or another, so there may be a way with no barrier, or a deeper well before the saddle.", "The path starts where Ga155–Cl158 parted already. No path up to there was converged, so a higher saddle may come first.", "This path's product lies 0.7 eV above the lowest that was found in r²SCAN+rVV10, so the rise to it is this path's alone, and the step's may be far lower."]}, "run_times": ["search for the step's paths with the learned potential PET-MAD and D3(BJ) (162 atoms): 7,803 s on 16 vCPUs (AMD EPYC).", "first guesses at the step's saddles with the learned potential PET-MAD and D3(BJ) (162 atoms): 523 s on 16 vCPUs (Intel Xeon).", "searches for saddles and their ends with a learned potential, and not DFT, 3 runs (162 atoms): 11 to 393 s each on one shared H100.", "turning groups about their bonds, with no energies: 2 s on 4 vCPUs (AMD EPYC).", "relaxations with a learned potential, and not DFT, 2 runs (160 to 162 atoms): 31 to 32 s each on one shared H100.", "checks of the proposed structures with the learned potential PET-MAD and D3(BJ), 2 runs (162 atoms): 48 to 240 s each on 8 vCPUs (AMD EPYC, Intel Xeon).", "r²SCAN+rVV10 relaxation in our DFT code, with the learned potential PET-MAD choosing the steps, 11 runs (154 to 162 atoms): 34 to 524 s each on 16 vCPUs (AMD EPYC, Intel Xeon).", "r²SCAN+rVV10 single point in our DFT code, with a search for lower electronic states, 14 runs (154 to 162 atoms): 48 to 183 s each on 16 vCPUs (AMD EPYC, Intel Xeon).", "r²SCAN+rVV10 relaxation of a molecule in our DFT code, with the learned potential PET-MAD choosing the steps, 2 runs (2 to 8 atoms): 16 to 46 s each on 8 vCPUs (AMD EPYC, Intel Xeon).", "r²SCAN+rVV10 single point of a molecule in our DFT code, with a search for lower electronic states, 2 runs (2 to 8 atoms): 18 to 62 s each on 8 vCPUs (AMD EPYC, Intel Xeon).", "r²SCAN+rVV10 search for saddles and their ends in our DFT code, with the learned potential PET-MAD choosing the steps, 3 runs (162 atoms): 1,183 to 2,437 s each on 16 vCPUs (AMD EPYC, Intel Xeon).", "search for the lowest product with the learned potential PET-MAD and D3(BJ) (162 atoms): 613 s on 16 vCPUs (AMD EPYC).", "rev-vdW-DF2 single point in our DFT code, with a search for lower electronic states, 2 runs (154 to 160 atoms): 30 to 97 s each on 16 vCPUs (AMD EPYC, Intel Xeon).", "RPBE single point in our DFT code, with a search for lower electronic states, 2 runs (154 to 160 atoms): 27 to 65 s each on 16 vCPUs (AMD EPYC, Intel Xeon).", "HSE06-D3(BJ) single point in our DFT code, with a search for lower electronic states (160 atoms): 368 s on 16 vCPUs (Intel Xeon).", "ωB97M-V single point in our DFT code, with a search for lower electronic states (160 atoms): 750 s on 16 vCPUs (Intel Xeon).", "rev-vdW-DF2 single point of a molecule in our DFT code, with a search for lower electronic states, 2 runs (2 to 8 atoms): 23 to 28 s each on 8 vCPUs (Intel Xeon).", "RPBE single point of a molecule in our DFT code, with a search for lower electronic states, 2 runs (2 to 8 atoms): 8 to 21 s each on 8 vCPUs (Intel Xeon).", "HSE06-D3(BJ) single point of a molecule in our DFT code, with a search for lower electronic states (8 atoms): 9 s on one H100.", "ωB97M-V single point of a molecule in our DFT code, with a search for lower electronic states (8 atoms): 13 s on one H100.", "HSE06-D3(BJ) single point of a molecule in our DFT code, with a search for lower electronic states (2 atoms): 13 s on 8 vCPUs (Intel Xeon).", "ωB97M-V single point of a molecule in our DFT code, with a search for lower electronic states (2 atoms): 59 s on 8 vCPUs (Intel Xeon).", "HSE06-D3(BJ) single point in our DFT code, with a search for lower electronic states (154 atoms): 18 s on one H100.", "ωB97M-V single point in our DFT code, with a search for lower electronic states (154 atoms): 21 s on one H200.", "rev-vdW-DF2 single points on 4 structures in our DFT code, with a search for lower electronic states (162 atoms): 313 s on 16 vCPUs (Intel Xeon).", "RPBE single points on 4 structures in our DFT code, with a search for lower electronic states (162 atoms): 110 s on 16 vCPUs (AMD EPYC).", "HSE06-D3(BJ) single points on 4 structures in our DFT code, with a search for lower electronic states (162 atoms): 62 s on one H100.", "ωB97M-V single points on 4 structures in our DFT code, with a search for lower electronic states (162 atoms): 100 s on one H100.", "r²SCAN+rVV10 force constants by finite differences in our DFT code, 5 runs (154 to 162 atoms): 297 to 2,165 s each on 16 vCPUs (AMD EPYC, Intel Xeon).", "r²SCAN+rVV10 force constants by finite differences in our DFT code, 2 runs (2 to 8 atoms): 46 to 264 s each on 8 vCPUs (Intel Xeon)."]}